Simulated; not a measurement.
{"formula": "Mn3Pd4Al", "space_group": "I4/mmm", "property": "magnetocrystalline anisotropy and orbital moments", "method": {"name": "r²SCAN with spin–orbit coupling, in the projected form, by second variation, summed by tetrahedra", "program": "dft", "known_error": "On 20 ferromagnetic metals in our tests, given their measured structures and orders, it had the measured easy direction for 16 and the anisotropy constant within a factor of two for 10, but another order can reverse its sign. r²SCAN has no unique form for spins that can tilt. On 60 random magnets with small cells, in the DFT code but with smearing, older PAW data and coarser k-meshes, the spin–orbit part in its multicollinear form, which we trust less, differed from the projected form's by a median of 21%, and had the other sign for 6. In the projected form, second variation came within 10% of self-consistent runs for 56 of the 58 of those that had both."}, "notes": ["These values belong to the calculated collinear order, which may well not be the real one, and another order would have others.", "The anisotropy is for 0 K, and includes the dipolar energy. We haven't tested the orbital moments against measurements.", "The remaining notes are on the crystal's structure and ground state.", "r²SCAN can give a metal moments that are too large, or that the real one lacks, and can choose the wrong order.", "r²SCAN's large moments on Mn made several metals' volumes over 5% too large in our tests."], "caution": "The crystal's structure or ground state is in some doubt; see the notes after the results.", "structure": {"cell": {"a": 4.059, "c": 14.254}, "sites": [["Mn", "2a", 0, 0, 0], ["Mn", "4e", 0, 0, 0.2503], ["Pd", "8g", 0, 0.5, 0.1207], ["Al", "2b", 0, 0, 0.5]], "relaxed_in": "r²SCAN", "starting_structure": "a calculated one from the Alexandria database"}, "values": {"anisotropy_constant_MJ_per_m3": -0.53, "anisotropy_energy_meV_per_magnetic_atom": -0.13, "easy_plane_at_right_angles_to": "c", "direction_is_clear_of_the_k_point_error": true, "field_that_turns_it_out_of_the_plane_T": 2.9, "spin_magnetisation_T": 0.45, "orbital_moments_μB": {"spins along c": {"Mn1": 0.016, "Mn2": 0.01, "Pd": 0.008}, "spins along a": {"Mn1": 0.011, "Mn2": 0.011, "Pd": 0.007}}}, "ground_state": {"method": "r²SCAN", "program": "dft", "energy_above_hull_meV_per_atom": 28, "magnetic_order": "ferrimagnetic", "kind_of_order_is_decided_in_this_method": false}, "notes_on_the_results": {"notes": ["In the calculated order, spins are opposed in all of the Mn2–Mn2 pairs at 2.87 Å and in half of the Mn1–Mn2 pairs at 3.57 Å. An element's sites are numbered as they come in the structure. The real crystal's pattern can be another.", "Spin–orbit coupling is added to the collinear state by second variation. In r²SCAN the spin moments within atomic spheres are Mn1 4.08, Mn2 ±4.17, Pd 0.10, Al −0.04 μB.", "The spins lie in the plane at right angles to c. Along c they cost 0.129 meV per magnetic atom more, so K = −0.53 MJ/m³, to within about 0.01 from the k-points and how they are summed.", "In meV per magnetic atom, the energy along a less that along c is made of −0.172 from spin–orbit coupling in second variation with smearing, −0.001 from removing the smearing and +0.044 from the dipolar fields between the atoms (without a sample's shape). Half the change in each element's spin–orbit energy is Mn −0.047, Pd −0.120, Al −0.002. That splits what two elements cause together equally between them, and would add up to the first part if second order were exact.", "Orbital moments are means over a site's atoms, projected on orthogonalised (Löwdin) atomic orbitals, in second variation, and positive where parallel to the atom's spin.", "As a magnet it has no easy axis, and so no magnetic hardness.", "The dipolar part is summed over the spin density of the run without spin–orbit coupling. It leaves out each atom's field on itself, taking an atom to be all the points that lie nearest to it.", "In its projected form, r²SCAN sees the spin density only along the direction that is being tested, so a tilt of the spins away from that direction has no exchange field.", "The finest k-mesh has 13,122 points. The directions' energies are summed on it by tetrahedra, which have no smearing but converge more slowly with the k-mesh. The density, the spin and orbital moments and the elements' shares have a Gaussian smearing of 0.1 eV. The PAW data and the cutoff, of 528 eV, are the defaults of the DFT code.", "The remaining notes are on the crystal's structure and ground state.", "The magnetic order is undecided, since most of the net moment is that of Mn spins, alone or in chains or layers, on which the other spins' couplings largely cancel, and no order was obtained that differs only in that these alternate.", "In its magnetic order, a distortion shifts atoms by up to 0.02 Å, which is averaged out in the structure that is given."]}, "run_times": {"this_property": ["r²SCAN single point (8 atoms, 486 k-points, spin-polarised): 42 s on 4 vCPUs (Intel Xeon).", "NumPy and SciPy, dipolar sum over the spin density: 5 s on 4 vCPUs (Intel Xeon).", "r²SCAN single point with force-theorem magnetic anisotropy, continued from the converged state, 2 runs (8 atoms, 486 k-points, spin-polarised): 7.6 min (3,888-point k-mesh for the non-self-consistent bands) and 16 min (13,122-point k-mesh for the non-self-consistent bands) on 4 vCPUs (Intel Xeon).", "Together these used 99 vCPU-minutes."]}}